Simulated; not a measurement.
{"formula": "Y2Pd3Ge5", "space_group": "Ibam", "property": "optical response and colour of a metal", "method": {"name": "r²SCAN", "program": "dft", "known_error": "In our tests on 21 metals, its reflectance near 633 nm missed the measured one by 4 percentage points in the median, but by 19 to 28 in copper, TiN and AuAl₂, and in an earlier test by 38 in VN."}, "notes": ["The spectrum is that of independent particles, without local fields or spin–orbit coupling. The free electrons' damping isn't calculated, but taken as 0.1 eV. The transitions between bands are smeared by 0.1 eV, and their lifetimes, which would smooth peaks and dips, are left out.", "A reflectance is a flat surface's at normal incidence, and the colour is that of its mirror reflection in daylight. They and ε are means over polarisations. The film is free-standing and has that mean ε, and the sunlight is AM1.5G. The sphere is far smaller than the wavelength, and a value for a range is a mean over photon energy.", "The lowest plasmon is taken as the first energy at which ε₁ rises through zero with an ε₂ under 2, or under 5 if that zero is sharp. The strongest peak of energy loss can lie far higher. Over 8 eV ε₁ often grazes zero, so the plasmon can be many eV wide, and another zero could have counted. Its energy hasn't been tested against measurement."], "structure": {"cell": {"a": 10.183, "b": 11.82, "c": 6.147}, "sites": [["Y", "8j", 0.2286, 0.3698, 0], ["Pd", "4a", 0, 0, 0.25], ["Pd", "8j", 0.1108, 0.6419, 0], ["Ge", "4b", 0.5, 0, 0.25], ["Ge", "8g", 0, 0.2236, 0.25], ["Ge", "8j", 0.1575, 0.1051, 0]], "relaxed_in": "r²SCAN", "starting_structure": "a calculated one from the Alexandria database"}, "values": {"unscreened_plasma_energy_of_free_electrons_eV": 3.23, "least_unscreened_plasma_energy_over_polarisations_eV": 2.4, "polarisation_of_plasmon_and_onset": "along c", "lowest_plasmon_eV": 15.72, "interband_onset_eV": null, "reflectance_percent": {"450 nm": 51, "550 nm": 53, "633 nm": 55, "650 nm": 56}, "permittivity_at_633_nm": {"ε1": -1.7, "ε2": 20}, "interband_ε2": {"0.5 eV": 82, "0.75 eV": 55, "1 eV": 34, "1.25 eV": 28, "1.5 eV": 25, "2 eV": 19, "3 eV": 13, "5 eV": 7.6}, "plasmonic_quality_−ε1/ε2_at_633_nm": 0.09, "colour_CIELAB": {"L*": 78, "a*": 1, "b*": 3, "C*": 3}, "sunlight_absorbed_by_an_opaque_piece_percent": 41, "daylight_through_a_10_nm_film_percent": 24, "width_of_hyperbolic_range_eV": 0.0, "absorption_of_a_small_sphere_in_water_um2_per_um3": {"400 to 700 nm": 16, "700 to 1350 nm": 5.3}, "mean_interband_ε2_from_800_to_2500_nm": 41}, "ground_state": {"method": "r²SCAN", "program": "dft", "energy_above_hull_meV_per_atom": 33, "magnetic_order": "none"}, "notes_on_the_results": {"notes": ["The free electrons' plasma energy is 3.23 eV (2.4 along a, 3.5 along b and 3.7 along c). The plasmon is given for light polarised along c, where the crystal conducts best. That polarisation's ε₁ first rises through zero at 5.24 eV, but with an ε₂ of 6.9 that is too damped to count as a plasmon. The lowest zero that is sharp, or has little loss, is the plasmon at 15.72 eV.", "For light polarised along c, the ε₂ of the transitions between bands is already over 1 at 0.3 eV, the lowest energy that is looked at, so no onset is given. A clear window, in which it stays under 1 just above the plasmon, is looked for only where the plasmon lies under 5 eV.", "At 633 nm, by axis, ε is 0.73 + 22i along a, −3.5 + 18i along b and −2.2 + 20i along c.", "The absorption of a small sphere of it in water has no strong, clear peak between 0.5 and 5 eV, but rises to 63 μm² per μm³ by 5 eV. The sphere's plasmon needs ε₁ near −3.5 and a small ε₂.", "From 2.40 eV to 3.26 eV, ε₁ is negative for one polarisation and positive for another, and that is the widest of several such stretches. But to count as hyperbolic it has to be larger in size than ε₂ in both, and no such range is 0.05 eV wide. Within that stretch it comes nearest at 3.00 eV, where ε is −1.6 + 14i along a, 1.2 + 13i along b and −3.6 + 13i along c."]}, "run_times": {"this_property": ["r²SCAN single point with independent-particle optics (20 atoms, 192 k-points, 306 bands, k·p interpolation between the k-points): 1.8 min on 16 vCPUs (Intel Xeon)."]}}